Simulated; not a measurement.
{"formula": "YAgS2", "space_group": "Pnma", "property": "refractive index and optical absorption", "method": {"name": "r²SCAN by independent particles, moved to HSE06's gap, without excitons, local fields, phonons or spin–orbit coupling", "program": "dft", "known_error": "In our tests on 54 crystals with direct gaps over 1.2 eV, it missed the refractive index measured below the gap by 3% on average, while Abbe numbers were about a quarter too high, and absorption near the edge was often only half the measured."}, "notes": ["The onsets share the error of HSE06's gap. In our tests on 80 compounds of Cu or Ag, HSE06 missed the measured gap by 0.35 eV on average, and was usually too narrow.", "The remaining notes are on the crystal's structure and ground state.", "r²SCAN puts Cu's and Ag's filled d levels too high, so such a compound's gap is typically 0.6 to 1.1 eV too narrow, and can close."], "values": {"refractive_index_at_long_wavelengths": 2.46, "electronic_permittivity": 6.04, "refractive_index_at_589_nm": 2.61, "refractive_index_at_589_nm_by_polarisation": {"along a": 2.57, "along b": 2.58, "along c": 2.67}, "birefringence_at_long_wavelengths": 0.073, "birefringence_at_589_nm": 0.095, "abbe_number": 13, "onset_of_direct_absorption_at_1_per_μm_eV": 3.31, "onset_above_band_gap_eV": 0.15, "onset_of_direct_absorption_at_10_per_μm_eV": 3.73, "direct_absorption_at_589_nm_per_μm": 0, "efficiency_of_an_ideal_solar_cell_0.5_μm_thick_by_direct_absorption_percent": 2.3}, "structure": {"cell": {"a": 13.459, "b": 4.059, "c": 6.684}, "sites": [["Ag", "4c", 0.0718, 0.25, 0.0792], ["Y", "4c", 0.363, 0.25, 0.0108], ["S", "4c", 0.0369, 0.25, 0.713], ["S", "4c", 0.2205, 0.25, 0.301]], "relaxed_in": "r²SCAN", "starting_structure": "a guess, made by putting other elements into another crystal's structure, and relaxing or resizing it with learned potentials"}, "ground_state": {"method": "r²SCAN", "program": "dft", "energy_above_hull_meV_per_atom": 0, "magnetic_order": "none"}, "notes_on_the_results": {"notes": ["Every transition is moved up by 0.60 eV, which makes the least direct gap 3.16 eV, as in HSE06. That is also its band gap.", "The transition across r²SCAN's least direct gap, at Γ, is allowed: its Kane energy 2|p|²/m is 1.05 eV, as a mean over polarisations (0.00 along a, 0.00 along b and 3.2 along c).", "Some polarisation reaches 1 per μm at 3.19 eV, and at 3.53 eV all of them do, a spread of 0.34 eV. By axis, it is first reached at 3.38 eV along a, 3.53 eV along b and 3.19 eV along c.", "Up to 10 eV, the mean ε₂, smoothed by 0.1 eV, has peaks of 8.9 at 5.0 eV and 7.5 at 7.1 eV.", "Sunlight (AM1.5G) offers 1.2 mA/cm² above the band gap of 3.16 eV, of which a film 500 nm thick on a mirror, with no reflection at its front, absorbs 0.9. With only the radiative loss of a perfect absorber with that gap, a film's efficiency would be 2.3%."]}, "run_times": {"this_property": ["HSE06 single point with band energies (16 atoms, 24 k-points, bands at 5 k-points): 18 s on 16 vCPUs (AMD EPYC).", "r²SCAN single point with independent-particle optics (16 atoms, 60 k-points, 30-point k-mesh for the optics, 172 bands, k·p interpolation between the k-points): 96 s on 4 vCPUs (AMD EPYC).", "r²SCAN single point with independent-particle optics (16 atoms, 60 k-points, 1 k-point for the optics, 51 empty bands): 26 s on 4 vCPUs (AMD EPYC).", "Together these used 13 vCPU-minutes."]}}